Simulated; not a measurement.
{"formula": "Y2MgS3", "space_group": "P-3m1", "property": "relaxed structure and formation energy", "method": {"name": "r²SCAN", "program": "dft", "known_error": "On compounds other than oxides and halides in our tests, it missed measured formation enthalpies by 0.06 eV per atom and volumes by 1.6% on average. Its competing phases and elements may have used any of our builds. Put on one zero, their energies agreed within 0.13 meV per atom in nine of ten, but about one magnetic run in fifty ended in another state."}, "notes": ["A learned potential took the relaxation's first steps, and DFT finished it. No distortion of lower symmetry was looked for, except any that an order of spins or orbitals brings, so the crystal may be unstable against one.", "The hull is built from a list of measured and predicted phases of these elements, in the same method. Most of those were relaxed by a learned potential and then loosely by DFT, which in a few left the potential's cell as it was.", "In our tests the cohesive energies of 22 transition metals missed by 0.4 eV per atom on average, and a compound carries its elements' errors in proportion.", "The states at the Fermi level are averaged over about 0.1 eV.", "A label such as S1 counts that element's sites, in the structure's order.", "The formation energy is relative to hcp Y (ferromagnetic in r²SCAN, unlike the real metal; the moments lower that metal by about 40 meV per Y atom), hcp Mg and orthorhombic S₈.", "Our list of phases has no other structure of this formula, so none was compared."], "values": {"formation_energy_eV_per_atom": -2.034, "energy_above_hull_meV_per_atom": 40, "cohesive_energy_eV_per_atom": 5.17, "band_gap_eV": 0.0, "states_at_fermi_level_per_eV_per_atom": 0.29, "unenhanced_sommerfeld_coefficient_mJ_per_K2_per_mol_of_atoms": 0.68, "density_g_per_cm3": 4.1, "volume_Å3_per_atom": 20.13, "magnetic_order": "none", "dimensions_of_bonding": 3, "is_polar": false, "nearest_neighbours_Å": {"Mg–S": 2.64, "Y–S": 2.68}, "neighbours": {"Y": "6 S (3 at 2.68 and 3 at 2.85 Å) [YS₆ octahedron, angles 84 to 92°]", "Mg": "6 S at 2.64 Å [MgS₆ octahedron]", "S1": "6 Y at 2.68 Å", "S2": "3 Mg at 2.64 Å and 3 Y at 2.85 Å"}, "shortest_distances_of_other_pairs_Å": {"Y–Y": 3.76, "Mg–Mg": 3.82, "Y–Mg": 3.92}, "lowest_mixture_of_other_formulas": [{"formula": "Y7S8", "space_group": "Fm-3m", "share_of_atoms": 0.714, "formation_energy_eV_per_atom": -2.345, "structure_is_by_analogy": true}, {"formula": "MgS", "space_group": "Fm-3m", "share_of_atoms": 0.238, "formation_energy_eV_per_atom": -1.677, "structure_is_from": "the Materials Project"}, {"formula": "Mg", "share_of_atoms": 0.048}], "energy_above_that_mixture_meV_per_atom": 40}, "structure": {"cell": {"a": 3.825, "c": 9.534}, "sites": [["Y", "2d", "1/3", "2/3", 0.3402], ["Mg", "1a", 0, 0, 0], ["S", "1b", 0, 0, 0.5], ["S", "2d", "1/3", "2/3", 0.8481]], "relaxed_in": "r²SCAN", "before_relaxation": {"source": "a calculated one from the Open Quantum Materials Database", "space_group": "P-3m1", "cell": {"a": 3.824, "c": 9.579}, "sites": [["Y", "2d", "1/3", "2/3", 0.3395], ["Mg", "1a", 0, 0, 0], ["S", "1b", 0, 0, 0.5], ["S", "2d", "1/3", "2/3", 0.8487]]}}, "notes_on_the_results": {"notes": ["Through its 6 S, Y shares edges with 9 Y and 3 Mg, and corners with 3 Y (Y–S–Y 180°) and 3 Mg. Through its 6 S, Mg shares edges with 6 Y and 6 Mg, and corners with 6 Y.", "The relaxed crystal is itself among the listed phases, one from OQMD.", "No lower state came from starting with parallel spins.", "Its electrons could fill whole bands, but these overlap the next by at least 1.06 eV."]}, "run_times": {"relaxation_and_ground_state": ["The learned potential PET-MAD, first guess at the structure, which DFT may not use (6 atoms): 11 s on 4 vCPUs (AMD EPYC).", "r²SCAN single point, 5 runs (6 atoms): from 5 s (72 k-points, spin-polarised) to 10 s (882 k-points) on 4 vCPUs (Intel Xeon), summing to 30 s.", "r²SCAN relaxation (6 atoms, 400 k-points, 5 steps): 7 s on 4 vCPUs (Intel Xeon 6975P-C).", "r²SCAN single point with band energies (6 atoms, 400 k-points, bands at 235 k-points): 3 s on one H100 GPU.", "Together these used 3.2 vCPU-minutes and 3 s of an H100."]}}